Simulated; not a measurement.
{"formula": "KAu(IO3)4", "space_group": "C2", "property": "point defect", "of": {"defect": "interstitial H"}, "method": {"name": "r²SCAN supercell at one k-point, searched from several starting structures in PBEsol, corrected for its size, and set against HSE06's band edges", "program": "VASP 6.6.1, with our DFT code for the band edges and the permittivity, and pydefect 0.10.1 for the correction"}, "notes": ["Charges from +1 to −1 were calculated, in a supercell of 72 atoms whose images lie 10.0 Å apart. There, at one mean-value k-point, away from Γ, VASP relaxed twelve defect structures with PBEsol, and then, with r²SCAN, the best at each charge that the defect held. A relaxation stops, often at its first step in the second functional, once it is predicted to gain under 4 meV more in the first or 8 meV in the second, and that gain is counted. One that runs out of steps may have up to 50 meV left. The size correction (after Kumagai and Oba) uses a static permittivity of 6.8 to 11.2 by axis.", "Only its likeliest places were calculated, so a lower one may have been missed. Only the nearest neighbours are listed, so longer bonds may be left out. HSE06 often makes so wide a gap too narrow, by a few tenths of an eV or, in the widest, by over 2 eV, so levels may lie further from one edge or both than is given, and one just inside the true gap may be missed. The edges' error also passes into the formation energies of charged states, and of those with a shallow or localised carrier.", "The remaining notes are on the crystal's structure and ground state.", "In our tests on compounds of Rh, Ir, Pd, Pt or Au with oxygen or a halogen, the gap in r²SCAN was typically 30 to 50% narrower than HSE06's, which may itself be too wide."], "caution": "Some of these results are doubtful; see the notes after them.", "structure": {"cell": {"a": 13.477, "b": 5.485, "c": 8.373, "beta": 108.96}, "sites": [["K", "2a", 0, -0.008, 0], ["Au", "2b", 0, 0.8187, 0.5], ["I", "4c", 0.1533, 0.506, 0.3423], ["I", "4c", 0.1786, 0.5553, 0.8341], ["O", "4c", 0.0263, 0.4297, 0.1983], ["O", "4c", 0.1029, 0.8366, 0.7308], ["O", "4c", 0.1177, 0.82, 0.4043], ["O", "4c", 0.15, 0.3466, 0.5291], ["O", "4c", 0.1984, 0.1473, 0.1888], ["O", "4c", 0.1962, 0.6819, 0.0409]], "relaxed_in": "r²SCAN", "starting_structure": "a calculated one from the Materials Project"}, "values": {"host_band_gap_eV": 3.74, "stable_charges": [1, 0], "further_charges_may_be_stable": true, "transition_levels": [{"charges": "+1/0", "above_valence_band_eV": null, "below_conduction_band_eV": null}], "formation_energy_with_fermi_level_at_valence_band_top_eV": {"+1": -1.43, "0": null, "-1": 5.21}, "formation_energy_with_fermi_level_in_mid_gap_eV": 0.44, "growth_for_these_energies": {"chemical_potentials_from_elements_at_0_K_eV": {"H": -1.57}, "in_equilibrium_with": ["solid K₂Au(IO₃)₅ from the Materials Project", "solid Au₂O₃ from the Materials Project", "solid H₂O from the Materials Project"]}, "unpaired_electrons": {"+1": 0, "0": 1}}, "ground_state": {"method": "r²SCAN", "program": "our DFT code", "energy_above_hull_meV_per_atom": 0, "magnetic_order": "none"}, "notes_on_the_results": {"notes": ["Aligned by the mean electrostatic potential, HSE06's valence-band top lies 0.69 eV below r²SCAN's, and its conduction-band bottom 0.44 eV above r²SCAN's, whose gap is 2.61 eV with the supercell's settings. These values leave out spin–orbit coupling, which widens the ground state's gap by 0.02 eV. Unless it is said below, a deep level stays put while those edges move, so its depth changes by that edge's shift.", "It isn't known whether the defect can turn negative.", "At a charge of +1, it has 1 O at 1.03 Å. At a charge of 0 the defect has the localised electron. 46% of its orbital is on one Au, with 40% in all on four O nearby. The Au's 4 bonds to O, of 1.97 to 2.01 Å, lengthen by between 0.10 and 0.14 Å.", "At a charge of −1 it or the atoms near it can rearrange, but the best such structure that was found misses being stable by 0.39 eV where it comes nearest: it has 1 O at 1.03 Å, and one O atom has moved 1.2 Å away from it.", "By these energies the crystal can't form from I₂ and O₂ at 1000 K and 1 bar (−1.06 eV for I and −1.10 eV for O), so the growth that needs the least of those gases is taken, whether or not it is the best. From H₂ gas at 1000 K and 1 bar, whatever else that would form, H⁺ costs −2.28 eV with the Fermi level at the valence-band top.", "The following capture's numbers are only for information, and aren't settled, since the energy of one of its two charges isn't. At a charge of 0 the defect can capture a hole from the valence-band top, which frees 2.50 eV. The atoms then move, by 3.1 amu^½ Å in mass-weighted distance, and give 0.91 eV to phonons, so the emission peaks at 1.59 eV. Of that relaxation, 0.23 eV is the correction for the cell's size, mostly for the ions' polarisation beyond it. The motion and its forces are only those within the cell. By the forces that set off that motion, the phonons' mean energy is 77 meV, and so the Huang–Rhys factor is 12. That makes the band 0.63 eV wide at half its height in the cold, and 0.66 eV at 300 K. The two states' parabolas cross 0.69 eV up, which is the classical barrier to capture without light. Any error in HSE06's gap passes into these energies.", "At a charge of 0 the electron is loosely trapped. In our tests such ones came out up to 1.1 eV deeper than in HSE06, so that charge's energy and levels aren't settled.", "These numbers aren't settled, and are only for information. With the Fermi level at the valence-band top, the formation energy came out at 1.08 eV at a charge of 0. A localised carrier's energy is from an orbital of the distorted cell without it, and moves with its band edge from r²SCAN to HSE06. Counted from the valence-band top, the runs put the level (+1/0) at 2.50 eV.", "Steam and hydrogen's other gaseous compounds are counted only as solids at 0 K, so in a crystal that hydrogen reduces easily the true formation energy is higher. With the Fermi level less than 1.43 eV above the valence-band top its energy is below zero, so it would form until it had pushed the Fermi level back.", "Another form of this crystal is 2 meV per atom lower, so this one may be unstable to a distortion that this supercell can't hold."], "on_the_method": {"known_error": "This sort of defect wasn't checked systematically, but donors' levels deeper than 0.1 eV were 0.4 eV from measured ones on average, and anion vacancies' 0.6 eV; formation energies were 0.5 eV off for Schottky and Frenkel pairs, nearly all in halides, and a like calculation of neutral oxygen vacancies was 0.8 eV off."}}, "run_times": {"this_property": ["Our DFT code, r²SCAN single point (18 atoms, 36 k-points): 22 s on 4 vCPUs (Intel Xeon).", "Our DFT code, HSE06 single point with band energies (18 atoms, 36 k-points, bands at 3 k-points): 4.1 min on 16 vCPUs (Intel Xeon).", "Our DFT code, r²SCAN single point with band energies (18 atoms, 72 k-points, bands at 4 k-points): 38 s on 4 vCPUs (Intel Xeon).", "Our DFT code, r²SCAN DFPT Γ-point phonons, permittivity and Born charges with their ground state (18 atoms, 50 k-points, further k-points of its own for the field's response): 96 s on 16 vCPUs (Intel Xeon).", "pydefect, finite-size charge corrections, 16 runs: 2 to 4 s each on 4 vCPUs, summing to 42 s.", "Its runs, timed or not, include those on the perfect crystal, and any on an element, but not those behind its hull of competing phases."]}}